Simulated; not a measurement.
{"material": "amorphous SiO₂/largely crystalline HfO₂ with an oxide layer of Mg, at 3.6×10¹⁴ cations/cm²", "family": "thinner and thicker dipole layers between amorphous silica and largely crystalline hafnia", "design": {"dopant": "Mg", "codopant": null, "share": 50, "cations": 4}, "added_cations_1e14_per_cm2": {"Mg": 3.63}, "method": "Learned potentials made this structure. NEP89 quenched the two films, and PET-MAD relaxed them, and then, with every mass set to 25 u, melted the middle of the stack at 5000 K, held it at 3200 K for 4.5 ps, cooled it to 1400 K in 9 ps and then to 100 K, and relaxed it. r²SCAN at 500 eV (PAW, Γ point, dipole correction) then relaxed it for up to 12 steps, towards 0.12 eV/Å. Atoms tagged 0 stayed where the potentials put them, and those tagged 2 moved as one body. The undoped stacks' and crystalline oxides' values were calculated beforehand in the DFT code, with the same PAW files. A threshold shift is the vacuum step of a blank, which is the same stack with a layer of HfO₂, less this stack's. The blank's layer has as many cations as this one. What HSE06 adds to the blank is taken from a blank with eight. No cell was tested for whether bonds still join the silica to the hafnia.", "check_against_measurements": "At this dose the method failed its check. With La, Al and Y, mean shifts from the blank were 0.165 V off, where predicting no shift gives 0.166, though the three came out in the measured order. From the stack with no layer, which wasn't the check's zero, they were 0.05 V off. The measured values were interpolated or scaled from other doses, and the other elements and quantities are unchecked at this one. Measured with Mg alone, in other stacks: −0.2 V (Ritzenthaler et al., ICICDT 2015) and −0.5 V (Sato et al., VLSI Symposium 2008), both at unknown doses.", "limits": "There is no silicon channel, gate metal or fixed charge, and the layer was put at the interface by hand. The potentials have no explicit long-range electrostatics. PET-MAD's energies favour large dipoles more than r²SCAN's do, so it probably exaggerates differences between layers. The slab's free faces can set its gap. The melt's height is fixed by an assumed volume for each oxide, which the added thickness mostly repeats.", "note": "This is one small glass. Its step scatters from glass to glass by 0.6 to 1.2 V, depending on the layer, so only the mean of many is a prediction. A state's shares are as the DFT code divides it among the atoms, and another division would give other shares.", "zero_of_the_shifts": "The blank only adds HfO₂ to HfO₂, which should shift nothing, yet its vacuum step lies 0.21 ± 0.05 V from that of the stack with no layer, for an unknown cause. So the zero of these shifts is unsure by about that much, and those from the blank were mostly more negative than the measured ones.", "threshold_shift_of_all_cells_V": {"mean": -0.235, "standard_error": 0.078, "cells": 127, "mean_from_the_stack_with_no_layer": -0.021}, "r2SCAN": {"vacuum_step_hafnia_less_silica_eV": -0.59, "slab_gap_eV": 4.316, "highest_filled_state_shares": {"O": 0.95, "Si": 0.0, "Hf": 0.05, "Mg": 0.0}, "lowest_empty_state_shares": {"O": 0.54, "Si": 0.13, "Hf": 0.3, "Mg": 0.04}, "threshold_shift_V": -1.006, "largest_force_left_eV_per_angstrom": 0.093, "dopants": {"Mg": {"effective_coordination_number": 4.0, "oxygen_bond_angstrom": 2.009, "share_of_its_oxygens_on_Si": 0.67, "share_of_its_oxygens_on_Hf": 0.6}}, "Si_O_Si_bridges": 43, "oxygens_on_one_Si": 10, "O_O_bonds": 0}, "structure_from_the_learned_potentials": {"cell_angstrom": [10.5, 10.5, 27.0], "elements": "O O Si O O O O O O Si Si O Si Si Si O O O Si O O O Si O O O Si Si O O Si O O O Si O Si O O Si O O O O O Si O Si O Si Si O O Si Si Si O O O O O Si O O O O Si Si O O O O Hf O O Hf Hf O O Hf O O O Hf O O O O O O O O O Hf O O O Hf Hf O O Hf O Hf O O Hf O Hf O Hf O O O Hf O Hf Hf O O O O O Hf Hf O Hf Hf Hf Hf O O O O O O Hf O O O O Hf O O Mg Mg O Mg O O O Mg", "tags": "01111011100000101111101111100001011011100010001001100011011011101101010121122121111122211211222211222111122221212111122222112112111111221122222211111111", "positions_angstrom": [[4.499, 5.243, 7.909], [1.776, 2.355, 9.624], [2.848, 4.472, 11.704], [5.383, 9.49, 14.124], [3.713, 9.127, 12.116], [5.368, 9.921, 7.738], [5.308, 6.464, 10.301], [6.67, 0.445, 12.246], [10.497, 6.509, 9.945], [0.792, 3.009, 8.559], [7.914, 2.068, 6.285], [8.447, 5.785, 8.418], [2.76, 0.124, 5.544], [0.438, 2.083, 5.774], [8.971, 5.915, 9.968], [2.792, 8.955, 5.131], [0.265, 2.564, 16.14], [6.294, 8.428, 11.883], [1.493, 6.808, 10.488], [7.899, 6.831, 10.73], [1.515, 8.374, 10.931], [0.823, 3.657, 5.39], [2.67, 9.519, 10.95], [5.847, 1.032, 9.757], [8.052, 9.274, 13.798], [7.832, 2.241, 10.653], [1.356, 1.94, 11.136], [3.788, 9.513, 7.932], [1.086, 4.467, 7.84], [6.609, 2.054, 5.28], [2.963, 7.455, 5.962], [2.729, 6.598, 9.457], [4.731, 3.863, 5.654], [10.269, 2.088, 11.331], [4.124, 5.722, 9.434], [4.02, 1.155, 5.126], [3.851, 8.869, 13.727], [0.215, 10.199, 16.183], [2.211, 7.546, 17.638], [8.201, 5.135, 6.961], [9.337, 1.757, 5.532], [6.716, 5.608, 6.392], [9.024, 4.58, 10.947], [8.079, 3.522, 6.989], [2.84, 0.066, 7.164], [6.01, 0.874, 8.154], [3.657, 4.419, 10.301], [5.057, 2.26, 5.812], [9.622, 5.495, 6.191], [9.194, 3.014, 10.555], [6.457, 1.6, 11.157], [3.342, 8.028, 7.439], [1.396, 0.926, 5.084], [5.08, 5.308, 6.379], [0.274, 2.988, 14.499], [6.443, 6.868, 11.471], [7.493, 1.018, 7.475], [2.087, 3.087, 11.98], [3.92, 4.479, 12.913], [1.676, 6.366, 5.979], [1.838, 5.768, 11.739], [4.859, 3.086, 13.265], [9.776, 3.123, 9.068], [4.261, 6.503, 5.581], [3.392, 9.651, 9.522], [6.364, 5.997, 12.837], [0.707, 5.04, 6.328], [6.69, 9.522, 13.014], [0.707, 1.94, 7.356], [1.995, 0.466, 11.477], [5.08, 1.998, 7.425], [5.66, 2.813, 11.866], [9.061, 4.75, 20.377], [4.032, 1.822, 13.658], [5.4, 7.562, 17.725], [3.809, 2.164, 21.482], [7.309, 2.164, 21.484], [5.594, 4.993, 18.186], [5.558, 6.113, 21.857], [1.88, 9.156, 16.306], [1.958, 10.215, 18.183], [2.532, 9.636, 14.326], [9.05, 7.558, 17.48], [8.916, 8.384, 15.409], [0.305, 8.887, 20.101], [9.062, 3.308, 21.906], [3.809, 8.886, 20.098], [0.651, 1.685, 13.718], [7.058, 7.656, 15.926], [3.813, 6.164, 19.899], [7.34, 5.064, 16.173], [8.927, 5.102, 18.264], [7.304, 8.885, 20.099], [9.054, 9.999, 20.384], [7.307, 6.166, 19.899], [9.055, 0.864, 21.856], [2.174, 4.997, 18.242], [0.291, 6.595, 17.769], [5.557, 10.002, 20.387], [7.314, 3.636, 20.09], [2.058, 3.306, 21.9], [0.217, 0.997, 17.773], [5.653, 10.217, 18.241], [5.613, 3.622, 16.561], [5.746, 3.84, 14.423], [0.31, 6.167, 19.897], [5.562, 4.752, 20.375], [5.558, 0.868, 21.863], [0.306, 7.409, 21.487], [9.074, 10.336, 18.343], [3.808, 7.41, 21.487], [3.844, 10.052, 16.446], [9.053, 8.554, 21.911], [7.384, 10.224, 16.279], [8.991, 3.76, 16.69], [0.535, 7.641, 15.771], [7.281, 6.451, 17.662], [0.308, 2.163, 21.481], [2.057, 6.11, 21.853], [3.812, 3.634, 20.088], [2.058, 0.864, 21.854], [0.305, 0.916, 19.897], [9.132, 2.326, 18.077], [7.41, 1.056, 17.801], [7.304, 7.41, 21.488], [9.093, 6.713, 14.352], [2.133, 3.769, 16.598], [2.057, 9.998, 20.382], [5.736, 9.178, 16.446], [3.828, 6.314, 17.824], [3.859, 7.42, 14.368], [3.799, 2.607, 16.293], [1.467, 4.143, 14.557], [7.361, 2.55, 16.328], [3.815, 0.916, 19.9], [2.057, 8.553, 21.91], [3.787, 1.115, 17.787], [1.992, 2.227, 17.942], [7.305, 0.916, 19.9], [0.31, 3.636, 20.087], [5.554, 8.557, 21.916], [2.061, 4.75, 20.375], [9.058, 6.112, 21.855], [5.56, 3.31, 21.902], [4.744, 5.742, 14.19], [7.774, 5.26, 14.097], [3.886, 5.165, 16.153], [2.383, 0.947, 13.614], [0.254, 5.09, 16.531], [5.553, 2.188, 18.01], [9.359, 3.848, 14.452], [0.313, 5.886, 14.695]]}, "structure_after_r2SCAN": {"cell_angstrom": [10.5, 10.5, 27.0], "elements": "O O Si O O O O O O Si Si O Si Si Si O O O Si O O O Si O O O Si Si O O Si O O O Si O Si O O Si O O O O O Si O Si O Si Si O O Si Si Si O O O O O Si O O O O Si Si O O O O Hf O O Hf Hf O O Hf O O O Hf O O O O O O O O O Hf O O O Hf Hf O O Hf O Hf O O Hf O Hf O Hf O O O Hf O Hf Hf O O O O O Hf Hf O Hf Hf Hf Hf O O O O O O Hf O O O O Hf O O Mg Mg O Mg O O O Mg", "tags": "01111011100000101111101111100001011011100010001001100011011011101101010121122121111122211211222211222111122221212111122222112112111111221122222211111111", "positions_angstrom": [[4.499, 5.243, 7.909], [1.764, 2.346, 9.624], [2.894, 4.458, 11.698], [5.468, 9.476, 14.057], [3.771, 9.117, 12.056], [5.368, 9.921, 7.738], [5.362, 6.447, 10.278], [6.735, 0.448, 12.206], [10.54, 6.476, 9.93], [0.792, 3.009, 8.559], [7.914, 2.068, 6.285], [8.447, 5.785, 8.418], [2.76, 0.124, 5.544], [0.438, 2.083, 5.774], [9.003, 5.918, 9.953], [2.792, 8.955, 5.131], [0.374, 2.565, 16.054], [6.334, 8.432, 11.824], [1.528, 6.793, 10.489], [7.958, 6.869, 10.7], [1.533, 8.356, 10.938], [0.823, 3.657, 5.39], [2.68, 9.511, 10.939], [5.844, 1.024, 9.748], [8.139, 9.255, 13.709], [7.854, 2.226, 10.581], [1.364, 1.933, 11.148], [3.788, 9.513, 7.932], [1.086, 4.467, 7.84], [6.609, 2.054, 5.28], [2.963, 7.455, 5.962], [2.772, 6.602, 9.469], [4.731, 3.863, 5.654], [10.28, 2.121, 11.326], [4.158, 5.718, 9.438], [4.02, 1.155, 5.126], [3.935, 8.861, 13.662], [0.348, 10.216, 16.096], [2.333, 7.558, 17.561], [8.201, 5.135, 6.961], [9.337, 1.757, 5.532], [6.716, 5.608, 6.392], [9.016, 4.585, 10.938], [8.079, 3.522, 6.989], [2.84, 0.066, 7.164], [6.01, 0.874, 8.154], [3.69, 4.413, 10.291], [5.057, 2.26, 5.812], [9.622, 5.495, 6.191], [9.202, 3.023, 10.539], [6.489, 1.598, 11.125], [3.342, 8.028, 7.439], [1.396, 0.926, 5.084], [5.08, 5.308, 6.379], [0.367, 2.985, 14.422], [6.501, 6.871, 11.431], [7.493, 1.018, 7.475], [2.144, 3.072, 11.953], [3.981, 4.468, 12.893], [1.676, 6.366, 5.979], [1.874, 5.75, 11.736], [4.929, 3.078, 13.225], [9.778, 3.142, 9.053], [4.261, 6.503, 5.581], [3.383, 9.651, 9.507], [6.449, 5.997, 12.792], [0.707, 5.04, 6.328], [6.767, 9.514, 12.951], [0.707, 1.94, 7.356], [2.005, 0.45, 11.454], [5.08, 1.998, 7.425], [5.714, 2.826, 11.818], [9.179, 4.782, 20.288], [4.126, 1.791, 13.595], [5.51, 7.573, 17.627], [3.927, 2.195, 21.394], [7.427, 2.196, 21.396], [5.709, 5.016, 18.104], [5.676, 6.144, 21.769], [1.995, 9.159, 16.24], [2.08, 10.237, 18.097], [2.622, 9.628, 14.259], [9.171, 7.563, 17.379], [9.034, 8.384, 15.321], [0.423, 8.918, 20.012], [9.18, 3.339, 21.818], [3.927, 8.917, 20.009], [0.732, 1.679, 13.634], [7.177, 7.672, 15.84], [3.931, 6.196, 19.81], [7.451, 5.08, 16.084], [9.045, 5.125, 18.171], [7.422, 8.916, 20.011], [9.172, 10.03, 20.295], [7.425, 6.197, 19.81], [9.173, 0.896, 21.768], [2.285, 5.017, 18.15], [0.414, 6.597, 17.681], [5.675, 10.034, 20.298], [7.432, 3.667, 20.002], [2.176, 3.337, 21.812], [0.33, 1.014, 17.685], [5.77, 10.237, 18.148], [5.721, 3.627, 16.5], [5.835, 3.823, 14.366], [0.428, 6.198, 19.809], [5.68, 4.784, 20.287], [5.676, 0.899, 21.775], [0.424, 7.441, 21.398], [9.191, 10.354, 18.246], [3.926, 7.442, 21.398], [3.958, 10.057, 16.358], [9.171, 8.585, 21.823], [7.487, 10.244, 16.185], [9.103, 3.774, 16.611], [0.66, 7.649, 15.691], [7.398, 6.469, 17.571], [0.426, 2.194, 21.392], [2.175, 6.142, 21.765], [3.93, 3.666, 20.0], [2.176, 0.895, 21.765], [0.423, 0.947, 19.809], [9.255, 2.348, 17.992], [7.525, 1.069, 17.712], [7.422, 7.441, 21.399], [9.218, 6.709, 14.278], [2.249, 3.776, 16.514], [2.175, 10.029, 20.293], [5.851, 9.191, 16.361], [3.944, 6.328, 17.744], [3.951, 7.407, 14.289], [3.914, 2.6, 16.214], [1.566, 4.132, 14.469], [7.47, 2.564, 16.264], [3.933, 0.947, 19.811], [2.175, 8.584, 21.821], [3.901, 1.123, 17.699], [2.102, 2.251, 17.856], [7.423, 0.947, 19.812], [0.428, 3.667, 19.998], [5.672, 8.588, 21.827], [2.179, 4.781, 20.287], [9.176, 6.144, 21.767], [5.678, 3.341, 21.813], [4.853, 5.73, 14.153], [7.896, 5.27, 14.023], [3.997, 5.17, 16.073], [2.466, 0.942, 13.585], [0.375, 5.098, 16.442], [5.661, 2.207, 17.942], [9.452, 3.835, 14.373], [0.453, 5.904, 14.608]]}, "run_times": ["melt and quench of 2 cells with the learned potential PET-MAD, 64 runs (152 atoms): 2,771 to 5,399 s each on 4 vCPUs (AMD EPYC, Intel Xeon).", "r²SCAN relaxation, 128 runs (152 atoms): 72 to 537 s each on 16 vCPUs (AMD EPYC, Intel Xeon).", "HSE06 single point, 4 runs (152 atoms): 340 to 747 s each on 16 vCPUs (AMD EPYC, Intel Xeon)."]}